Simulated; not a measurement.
{"formula": "W2N3", "space_group": "P3_1", "property": "electric field gradients and quadrupole couplings", "method": {"name": "r²SCAN", "program": "dft", "known_error": "In our tests on 74 crystals, 83 quadrupole couplings of various elements lay typically 10% from the measured ones, and within 25% four times in five, though small ones can be far off."}, "notes": ["The gradients are for atoms at rest. Vzz is the tensor's principal value of largest size. A coupling is the size of eQVzz/h, for the isotope's tabulated quadrupole moment Q (Stone, IAEA, INDC(NDS)-0833, 2021). A site's number counts its element's sites in the structure's order.", "Spin–orbit coupling is left out, which can move the gradients at and beside W. In our tests it moved some heavy elements' by next to nothing, and Bi's in Bi₂Se₃ by over half.", "We haven't compared a gradient at W1, W2, W3 and W4 with measurement, so the known error doesn't cover it."], "caution": "Some of these results are doubtful; see the notes after them.", "values": {"sites": {"W1": {"Vzz_1e21_V_per_m2": 7.48, "asymmetry": 0.85}, "W2": {"Vzz_1e21_V_per_m2": 5.18, "asymmetry": 0.7}, "W3": {"Vzz_1e21_V_per_m2": -7.82, "asymmetry": 0.06}, "W4": {"Vzz_1e21_V_per_m2": 5.24, "asymmetry": 0.71}, "N1": {"Vzz_1e21_V_per_m2": 1.29, "asymmetry": 0.97, "Vzz_axis": "at 89° to its shortest bond (to W)", "isotope": "14N", "quadrupole_coupling_size_MHz": 0.635, "highest_NQR_line_MHz": 0.63}, "N2": {"Vzz_1e21_V_per_m2": -1.29, "asymmetry": 1.0, "isotope": "14N", "quadrupole_coupling_size_MHz": 0.639, "highest_NQR_line_MHz": 0.638}, "N3": {"Vzz_1e21_V_per_m2": 2.2, "asymmetry": 0.03, "Vzz_axis": "at 30° to its shortest bond (to W)", "isotope": "14N", "quadrupole_coupling_size_MHz": 1.09, "highest_NQR_line_MHz": 0.823}, "N4": {"Vzz_1e21_V_per_m2": 2.29, "asymmetry": 0.07, "Vzz_axis": "at 28° to its shortest bond (to W)", "isotope": "14N", "quadrupole_coupling_size_MHz": 1.13, "highest_NQR_line_MHz": 0.87}, "N5": {"Vzz_1e21_V_per_m2": 1.78, "asymmetry": 0.25, "Vzz_axis": "at 33° to its shortest bond (to W)", "isotope": "14N", "quadrupole_coupling_size_MHz": 0.879, "highest_NQR_line_MHz": 0.713}, "N6": {"Vzz_1e21_V_per_m2": -1.75, "asymmetry": 0.9, "Vzz_axis": "towards a neighbouring W", "isotope": "14N", "quadrupole_coupling_size_MHz": 0.865, "highest_NQR_line_MHz": 0.843}}}, "structure": {"cell": {"a": 4.975, "c": 15.215}, "sites": [["W", "3a", 0.1054, 0.5507, 0], ["W", "3a", 0.1082, 0.2198, 0.6747], ["W", "3a", 0.1079, 0.5541, 0.179], ["W", "3a", 0.4431, 0.2259, 0.008], ["N", "3a", 0.105, 0.222, 0.2542], ["N", "3a", 0.1131, 0.5502, 0.5876], ["N", "3a", 0.1113, 0.8732, 0.0885], ["N", "3a", 0.1286, 0.5712, 0.7552], ["N", "3a", 0.446, 0.2116, 0.7558], ["N", "3a", 0.4454, 0.2324, 0.5885]], "relaxed_in": "r²SCAN", "starting_structure": "a calculated one from the Open Quantum Materials Database"}, "ground_state": {"method": "r²SCAN", "program": "dft", "energy_above_hull_meV_per_atom": 0, "magnetic_order": "none"}, "notes_on_the_results": {"notes": ["By Löwdin's projections, N3's p orbital along the axis of Vzz holds 1.31 electrons, and the two across it 1.41 each on average; N4's p orbital along the axis of Vzz holds 1.31 electrons, and the two across it 1.41 each on average; N5's p orbital along the axis of Vzz holds 1.32 electrons, and the two across it 1.40 each on average. These counts move charge from anions to cations, so they compare only between sites with like neighbours, and to about 0.03 electron. In our tests an imbalance of under 0.2 electron followed the gradient poorly.", "At W1, W2, W3 and W4, a coarser mesh of k-points may change the gradient by up to a quarter, or by 0.04 × 10²¹ V/m² where it is small.", "Where the asymmetry is near 1, Vzz's sign and axis say little.", "The remaining notes are on the crystal's structure and ground state.", "The ground state's bands, in r²SCAN, touch or overlap only slightly, and that functional can close a real gap."]}, "run_times": {"this_property": ["r²SCAN single point with electric field gradients, 2 runs (30 atoms): 22 s (192 k-points) and 48 s (324 k-points) on 16 vCPUs.", "r²SCAN single point (30 atoms, 324 k-points): 50 s on 16 vCPUs (AMD EPYC).", "Together these used 32 vCPU-minutes."]}}